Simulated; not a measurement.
{"formula": "Fe2BP3O12", "space_group": "P6_3/m", "property": "shifts of the vibrations at Γ with pressure", "method": {"name": "harmonic modes at Γ, from force constants by displacements in r²SCAN+U, in cells with 2% less and more volume, with the shape and atoms relaxed, in the same magnetic order", "program": "The DFT code, with our own scripts for the modes and their slopes", "known_error": "We haven't tested a magnet's slopes against measurement, but in 14 insulators without moments, half of 62 measured slopes, all under 10 cm⁻¹ per GPa, were met within 0.4."}, "notes": ["A Grüneisen parameter is −d ln ν/d ln V, and a slope is that times the frequency over the bulk modulus, both at zero pressure and 0 K.", "In our tests, two codes' Grüneisen parameters differed by up to 0.15 for lines above 170 cm⁻¹, and mostly by up to 0.4 for those from 90 to 150, and none under 90 was compared. For a line near 90 cm⁻¹ that pressure softens fast, they were −5.9 and −4.4.", "Polar modes are taken at their transverse frequencies.", "The remaining notes are on the crystal's structure and ground state.", "In our tests on oxides, the gap in r²SCAN with a U missed measured ones by 0.5 eV on average, and was about as often too wide as too narrow.", "r²SCAN+U can choose the wrong magnetic order, or give one to a crystal that really has none."], "values": {"highest_mode_slope_cm-1_per_GPa": 8.0, "highest_mode_gruneisen_parameter": 0.42, "least_gruneisen_parameter_of_modes_from_50_cm-1": -0.7, "modes": [{"frequency_cm-1": 81, "symmetry": "Bg", "allowed_in": "neither Raman nor infrared", "gruneisen_parameter": -0.7, "slope_cm-1_per_GPa": -0.8, "kinetic_energy_and_motion": "O 72%, Fe 22%; bends BP₃O₁₂ groups"}, {"frequency_cm-1": 92, "symmetry": "E2u", "allowed_in": "neither Raman nor infrared", "gruneisen_parameter": -0.3, "slope_cm-1_per_GPa": -0.4, "kinetic_energy_and_motion": "O 68%, Fe 24%; bends BP₃O₁₂ groups"}, {"frequency_cm-1": 104, "symmetry": "E1g", "allowed_in": "Raman", "gruneisen_parameter": -0.7, "slope_cm-1_per_GPa": -1.0, "kinetic_energy_and_motion": "O 58%, Fe 34%"}, {"frequency_cm-1": 130, "symmetry": "E2u", "allowed_in": "neither Raman nor infrared", "gruneisen_parameter": 1.4, "slope_cm-1_per_GPa": 2.5, "kinetic_energy_and_motion": "O 60%, Fe 21%, P 19%; turns BP₃O₁₂ groups"}, {"frequency_cm-1": 132, "symmetry": "E1g", "allowed_in": "Raman", "gruneisen_parameter": 0.7, "slope_cm-1_per_GPa": 1.3, "kinetic_energy_and_motion": "O 75%"}, {"frequency_cm-1": 143, "symmetry": "E2g", "allowed_in": "Raman", "gruneisen_parameter": 1.1, "slope_cm-1_per_GPa": 2.2, "kinetic_energy_and_motion": "O 52%, P 22%, Fe 22%; shifts BP₃O₁₂ groups"}, {"frequency_cm-1": 188, "symmetry": "Ag", "allowed_in": "Raman", "gruneisen_parameter": -0.1, "slope_cm-1_per_GPa": -0.2, "kinetic_energy_and_motion": "O 59%, P 25%, Fe 16%; turns BP₃O₁₂ groups"}, {"frequency_cm-1": 198, "symmetry": "Bg", "allowed_in": "neither Raman nor infrared", "gruneisen_parameter": -0.67, "slope_cm-1_per_GPa": -1.8, "kinetic_energy_and_motion": "O 74%, Fe 18%; bends BP₃O₁₂ groups"}, {"frequency_cm-1": 200, "symmetry": "Bu", "allowed_in": "neither Raman nor infrared", "gruneisen_parameter": 1.14, "slope_cm-1_per_GPa": 3.1, "kinetic_energy_and_motion": "O 73%, P 18%; bends BP₃O₁₂ groups"}, {"frequency_cm-1": 202, "symmetry": "E2g", "allowed_in": "Raman", "gruneisen_parameter": -0.24, "slope_cm-1_per_GPa": -0.7, "kinetic_energy_and_motion": "O 60%, Fe 20%, P 20%"}, {"frequency_cm-1": 210, "symmetry": "E1g", "allowed_in": "Raman", "gruneisen_parameter": 0.83, "slope_cm-1_per_GPa": 2.4, "kinetic_energy_and_motion": "O 88%; bends BP₃O₁₂ groups"}, {"frequency_cm-1": 210, "symmetry": "Au", "allowed_in": "infrared", "gruneisen_parameter": 0.49, "slope_cm-1_per_GPa": 1.4, "kinetic_energy_and_motion": "O 81%, Fe 19%; bends BP₃O₁₂ groups"}, {"frequency_cm-1": 220, "symmetry": "Bg", "allowed_in": "neither Raman nor infrared", "gruneisen_parameter": 1.5, "slope_cm-1_per_GPa": 4.5, "kinetic_energy_and_motion": "O 49%, Fe 38%; bends BP₃O₁₂ groups"}, {"frequency_cm-1": 228, "symmetry": "Ag", "allowed_in": "Raman", "gruneisen_parameter": 1.55, "slope_cm-1_per_GPa": 4.8, "kinetic_energy_and_motion": "O 60%, Fe 27%; bends BP₃O₁₂ groups"}, {"frequency_cm-1": 229, "symmetry": "Au", "allowed_in": "infrared", "gruneisen_parameter": 0.76, "slope_cm-1_per_GPa": 2.4, "kinetic_energy_and_motion": "O 72%, B 16%; bends BP₃O₁₂ groups"}, {"frequency_cm-1": 230, "symmetry": "E1u", "allowed_in": "infrared", "gruneisen_parameter": 0.83, "slope_cm-1_per_GPa": 2.6, "kinetic_energy_and_motion": "O 75%, P 19%; bends BP₃O₁₂ groups"}, {"frequency_cm-1": 239, "symmetry": "Bg", "allowed_in": "neither Raman nor infrared", "gruneisen_parameter": 0.58, "slope_cm-1_per_GPa": 1.9, "kinetic_energy_and_motion": "O 61%, P 19%, Fe 16%; shifts BP₃O₁₂ groups"}, {"frequency_cm-1": 245, "symmetry": "E2u", "allowed_in": "neither Raman nor infrared", "gruneisen_parameter": 1.24, "slope_cm-1_per_GPa": 4.2, "kinetic_energy_and_motion": "O 66%, Fe 34%; bends BP₃O₁₂ groups"}, {"frequency_cm-1": 248, "symmetry": "E2g", "allowed_in": "Raman", "gruneisen_parameter": 0.77, "slope_cm-1_per_GPa": 2.6, "kinetic_energy_and_motion": "O 58%, Fe 25%; bends BP₃O₁₂ groups"}, {"frequency_cm-1": 250, "symmetry": "E2u", "allowed_in": "neither Raman nor infrared", "gruneisen_parameter": 0.43, "slope_cm-1_per_GPa": 1.5, "kinetic_energy_and_motion": "O 82%; bends BP₃O₁₂ groups"}, {"frequency_cm-1": 251, "symmetry": "Au", "allowed_in": "infrared", "gruneisen_parameter": 1.46, "slope_cm-1_per_GPa": 5.0, "kinetic_energy_and_motion": "O 63%, Fe 32%; bends BP₃O₁₂ groups"}, {"frequency_cm-1": 253, "symmetry": "E1g", "allowed_in": "Raman", "gruneisen_parameter": 0.95, "slope_cm-1_per_GPa": 3.3, "kinetic_energy_and_motion": "O 57%, Fe 43%"}, {"frequency_cm-1": 257, "symmetry": "Bu", "allowed_in": "neither Raman nor infrared", "gruneisen_parameter": 0.71, "slope_cm-1_per_GPa": 2.5, "kinetic_energy_and_motion": "O 57%, P 29%; turns BP₃O₁₂ groups"}, {"frequency_cm-1": 271, "symmetry": "E1u", "allowed_in": "infrared", "gruneisen_parameter": 0.18, "slope_cm-1_per_GPa": 0.7, "kinetic_energy_and_motion": "Fe 49%, O 40%"}, {"frequency_cm-1": 305, "symmetry": "Ag", "allowed_in": "Raman", "gruneisen_parameter": 0.83, "slope_cm-1_per_GPa": 3.5, "kinetic_energy_and_motion": "O 52%, Fe 32%, P 16%; bends BP₃O₁₂ groups"}, {"frequency_cm-1": 324, "symmetry": "Bu", "allowed_in": "neither Raman nor infrared", "gruneisen_parameter": 0.79, "slope_cm-1_per_GPa": 3.5, "kinetic_energy_and_motion": "O 85%; bends BP₃O₁₂ groups"}, {"frequency_cm-1": 351, "symmetry": "Ag", "allowed_in": "Raman", "gruneisen_parameter": 1.72, "slope_cm-1_per_GPa": 8.3, "kinetic_energy_and_motion": "O 80%, Fe 16%; bends BP₃O₁₂ groups"}, {"frequency_cm-1": 367, "symmetry": "Bu", "allowed_in": "neither Raman nor infrared", "gruneisen_parameter": 1.59, "slope_cm-1_per_GPa": 8.0, "kinetic_energy_and_motion": "Fe 64%, O 34%"}, {"frequency_cm-1": 369, "symmetry": "E1u", "allowed_in": "infrared", "gruneisen_parameter": 0.71, "slope_cm-1_per_GPa": 3.6, "kinetic_energy_and_motion": "O 80%; bends BP₃O₁₂ groups"}, {"frequency_cm-1": 392, "symmetry": "E2g", "allowed_in": "Raman", "gruneisen_parameter": 0.73, "slope_cm-1_per_GPa": 3.9, "kinetic_energy_and_motion": "O 73%, Fe 22%; bends BP₃O₁₂ groups"}, {"frequency_cm-1": 422, "symmetry": "E2u", "allowed_in": "neither Raman nor infrared", "gruneisen_parameter": 0.71, "slope_cm-1_per_GPa": 4.1, "kinetic_energy_and_motion": "O 98%; bends BP₃O₁₂ groups"}, {"frequency_cm-1": 424, "symmetry": "E1u", "allowed_in": "infrared", "gruneisen_parameter": 0.47, "slope_cm-1_per_GPa": 2.7, "kinetic_energy_and_motion": "O 86%; bends BP₃O₁₂ groups"}, {"frequency_cm-1": 431, "symmetry": "E2g", "allowed_in": "Raman", "gruneisen_parameter": 0.33, "slope_cm-1_per_GPa": 2.0, "kinetic_energy_and_motion": "O 88%; bends BP₃O₁₂ groups"}, {"frequency_cm-1": 432, "symmetry": "Au", "allowed_in": "infrared", "gruneisen_parameter": 0.81, "slope_cm-1_per_GPa": 4.8, "kinetic_energy_and_motion": "O 89%; bends BP₃O₁₂ groups"}, {"frequency_cm-1": 448, "symmetry": "E1g", "allowed_in": "Raman", "gruneisen_parameter": 0.85, "slope_cm-1_per_GPa": 5.2, "kinetic_energy_and_motion": "O 94%; bends BP₃O₁₂ groups"}, {"frequency_cm-1": 462, "symmetry": "Ag", "allowed_in": "Raman", "gruneisen_parameter": 0.44, "slope_cm-1_per_GPa": 2.8, "kinetic_energy_and_motion": "O 92%; bends BP₃O₁₂ groups"}, {"frequency_cm-1": 464, "symmetry": "Bu", "allowed_in": "neither Raman nor infrared", "gruneisen_parameter": 0.39, "slope_cm-1_per_GPa": 2.5, "kinetic_energy_and_motion": "O 92%; bends BP₃O₁₂ groups"}, {"frequency_cm-1": 473, "symmetry": "Bg", "allowed_in": "neither Raman nor infrared", "gruneisen_parameter": 0.84, "slope_cm-1_per_GPa": 5.4, "kinetic_energy_and_motion": "O 92%; bends BP₃O₁₂ groups"}, {"frequency_cm-1": 509, "symmetry": "E1u", "allowed_in": "infrared", "gruneisen_parameter": 0.31, "slope_cm-1_per_GPa": 2.2, "kinetic_energy_and_motion": "O 64%, P 27%; bends BP₃O₁₂ groups"}, {"frequency_cm-1": 523, "symmetry": "E2g", "allowed_in": "Raman", "gruneisen_parameter": 0.3, "slope_cm-1_per_GPa": 2.2, "kinetic_energy_and_motion": "O 61%, P 25%; bends BP₃O₁₂ groups"}, {"frequency_cm-1": 556, "symmetry": "Bu", "allowed_in": "neither Raman nor infrared", "gruneisen_parameter": 0.55, "slope_cm-1_per_GPa": 4.2, "kinetic_energy_and_motion": "O 67%, P 33%; bends BP₃O₁₂ groups"}, {"frequency_cm-1": 578, "symmetry": "Ag", "allowed_in": "Raman", "gruneisen_parameter": 0.66, "slope_cm-1_per_GPa": 5.2, "kinetic_energy_and_motion": "O 66%, P 28%; bends BP₃O₁₂ groups"}, {"frequency_cm-1": 580, "symmetry": "E2g", "allowed_in": "Raman", "gruneisen_parameter": 0.59, "slope_cm-1_per_GPa": 4.7, "kinetic_energy_and_motion": "O 67%, P 31%; bends BP₃O₁₂ groups"}, {"frequency_cm-1": 586, "symmetry": "Au", "allowed_in": "infrared", "gruneisen_parameter": 0.0, "slope_cm-1_per_GPa": 0.0, "kinetic_energy_and_motion": "O 53%, P 30%, B 16%; bends BP₃O₁₂ groups"}, {"frequency_cm-1": 590, "symmetry": "E1u", "allowed_in": "infrared", "gruneisen_parameter": 0.6, "slope_cm-1_per_GPa": 4.8, "kinetic_energy_and_motion": "O 63%, P 30%; bends BP₃O₁₂ groups"}, {"frequency_cm-1": 597, "symmetry": "E1g", "allowed_in": "Raman", "gruneisen_parameter": 0.14, "slope_cm-1_per_GPa": 1.1, "kinetic_energy_and_motion": "O 68%, P 28%; bends BP₃O₁₂ groups"}, {"frequency_cm-1": 602, "symmetry": "Bg", "allowed_in": "neither Raman nor infrared", "gruneisen_parameter": 0.02, "slope_cm-1_per_GPa": 0.1, "kinetic_energy_and_motion": "O 57%, B 20%, P 18%; bends BP₃O₁₂ groups"}, {"frequency_cm-1": 603, "symmetry": "E2u", "allowed_in": "neither Raman nor infrared", "gruneisen_parameter": 0.24, "slope_cm-1_per_GPa": 2.0, "kinetic_energy_and_motion": "O 67%, P 27%; bends BP₃O₁₂ groups"}, {"frequency_cm-1": 625, "symmetry": "Au", "allowed_in": "infrared", "gruneisen_parameter": 0.15, "slope_cm-1_per_GPa": 1.3, "kinetic_energy_and_motion": "B 62%, O 33%; bends BP₃O₁₂ groups"}, {"frequency_cm-1": 671, "symmetry": "Ag", "allowed_in": "Raman", "gruneisen_parameter": 0.91, "slope_cm-1_per_GPa": 8.4, "kinetic_energy_and_motion": "O 52%, P 47%; stretches P–O"}, {"frequency_cm-1": 671, "symmetry": "Bu", "allowed_in": "neither Raman nor infrared", "gruneisen_parameter": 1.01, "slope_cm-1_per_GPa": 9.2, "kinetic_energy_and_motion": "O 50%, P 48%; stretches P–O"}, {"frequency_cm-1": 675, "symmetry": "Bg", "allowed_in": "neither Raman nor infrared", "gruneisen_parameter": 0.18, "slope_cm-1_per_GPa": 1.7, "kinetic_energy_and_motion": "B 60%, O 35%; bends BP₃O₁₂ groups"}, {"frequency_cm-1": 889, "symmetry": "E1u", "allowed_in": "infrared", "gruneisen_parameter": 0.52, "slope_cm-1_per_GPa": 6.4, "kinetic_energy_and_motion": "O 63%, P 25%; stretches P–O"}, {"frequency_cm-1": 890, "symmetry": "E2g", "allowed_in": "Raman", "gruneisen_parameter": 0.54, "slope_cm-1_per_GPa": 6.6, "kinetic_energy_and_motion": "O 60%, P 27%; stretches P–O"}, {"frequency_cm-1": 977, "symmetry": "E2g", "allowed_in": "Raman", "gruneisen_parameter": 0.35, "slope_cm-1_per_GPa": 4.6, "kinetic_energy_and_motion": "O 78%, P 21%; stretches P–O"}, {"frequency_cm-1": 978, "symmetry": "E1u", "allowed_in": "infrared", "gruneisen_parameter": 0.34, "slope_cm-1_per_GPa": 4.5, "kinetic_energy_and_motion": "O 80%, P 18%; stretches P–O"}, {"frequency_cm-1": 1040, "symmetry": "Bu", "allowed_in": "neither Raman nor infrared", "gruneisen_parameter": 0.2, "slope_cm-1_per_GPa": 2.9, "kinetic_energy_and_motion": "O 88%; stretches P–O"}, {"frequency_cm-1": 1050, "symmetry": "Ag", "allowed_in": "Raman", "gruneisen_parameter": 0.26, "slope_cm-1_per_GPa": 3.7, "kinetic_energy_and_motion": "O 68%, P 32%; stretches P–O antisymmetrically"}, {"frequency_cm-1": 1055, "symmetry": "E2g", "allowed_in": "Raman", "gruneisen_parameter": 0.36, "slope_cm-1_per_GPa": 5.2, "kinetic_energy_and_motion": "O 69%, P 30%; stretches P–O"}, {"frequency_cm-1": 1061, "symmetry": "E1u", "allowed_in": "infrared", "gruneisen_parameter": 0.38, "slope_cm-1_per_GPa": 5.5, "kinetic_energy_and_motion": "O 67%, P 33%; stretches P–O antisymmetrically"}, {"frequency_cm-1": 1081, "symmetry": "Ag", "allowed_in": "Raman", "gruneisen_parameter": 0.2, "slope_cm-1_per_GPa": 2.9, "kinetic_energy_and_motion": "O 88%; stretches P–O"}, {"frequency_cm-1": 1093, "symmetry": "E1g", "allowed_in": "Raman", "gruneisen_parameter": 0.31, "slope_cm-1_per_GPa": 4.7, "kinetic_energy_and_motion": "O 60%, P 40%; stretches P–O antisymmetrically"}, {"frequency_cm-1": 1097, "symmetry": "E2u", "allowed_in": "neither Raman nor infrared", "gruneisen_parameter": 0.34, "slope_cm-1_per_GPa": 5.0, "kinetic_energy_and_motion": "O 60%, P 40%; stretches P–O antisymmetrically"}, {"frequency_cm-1": 1160, "symmetry": "Au", "allowed_in": "infrared", "gruneisen_parameter": 0.24, "slope_cm-1_per_GPa": 3.8, "kinetic_energy_and_motion": "O 63%, P 37%; stretches P–O antisymmetrically"}, {"frequency_cm-1": 1180, "symmetry": "Bu", "allowed_in": "neither Raman nor infrared", "gruneisen_parameter": -0.05, "slope_cm-1_per_GPa": -0.8, "kinetic_energy_and_motion": "O 87%; stretches B–O symmetrically"}, {"frequency_cm-1": 1191, "symmetry": "Bg", "allowed_in": "neither Raman nor infrared", "gruneisen_parameter": 0.26, "slope_cm-1_per_GPa": 4.2, "kinetic_energy_and_motion": "O 59%, P 41%; stretches P–O antisymmetrically"}, {"frequency_cm-1": 1206, "symmetry": "Ag", "allowed_in": "Raman", "gruneisen_parameter": -0.1, "slope_cm-1_per_GPa": -1.7, "kinetic_energy_and_motion": "O 85%, P 15%; stretches B–O symmetrically"}, {"frequency_cm-1": 1213, "symmetry": "Bu", "allowed_in": "neither Raman nor infrared", "gruneisen_parameter": 0.17, "slope_cm-1_per_GPa": 2.9, "kinetic_energy_and_motion": "O 67%, P 33%; stretches P–O antisymmetrically"}, {"frequency_cm-1": 1384, "symmetry": "E2g", "allowed_in": "Raman", "gruneisen_parameter": 0.42, "slope_cm-1_per_GPa": 8.0, "kinetic_energy_and_motion": "B 64%, O 35%; stretches B–O antisymmetrically"}, {"frequency_cm-1": 1398, "symmetry": "E1u", "allowed_in": "infrared", "gruneisen_parameter": 0.42, "slope_cm-1_per_GPa": 8.0, "kinetic_energy_and_motion": "B 65%, O 34%; stretches B–O antisymmetrically"}], "bulk_modulus_GPa": 73, "percent_change_of_axes_for_1_percent_of_volume": {"a": 0.39, "c": 0.23}}, "structure": {"cell": {"a": 8.037, "c": 7.44}, "sites": [["Fe", "4f", "1/3", "2/3", 0.0485], ["B", "2a", 0, 0, 0.25], ["P", "6h", 0.3601, 0.0452, 0.25], ["O", "6h", 0.0577, 0.1903, 0.25], ["O", "6h", 0.1251, 0.5219, 0.25], ["O", "12i", 0.1629, 0.7298, 0.5798]], "relaxed_in": "r²SCAN+U (U = 2.5 eV on Fe)", "starting_structure": "a measured one from the Crystallography Open Database"}, "ground_state": {"method": "r²SCAN+U", "program": "dft", "energy_above_hull_meV_per_atom": 0, "magnetic_order": "antiferromagnetic"}, "notes_on_the_results": {"notes": ["A separate calculation of its harmonic spectrum, by frozen waves, found no imaginary mode at its own wavevectors."]}, "run_times": {"this_property": ["r²SCAN+U relaxation in a fixed cell, 5 runs (36 atoms, 5×5×5 k-mesh, spin-polarised): from 27 s (2 steps) to 65 s (6 steps) on 16 vCPUs, summing to 4.5 min.", "r²SCAN+U finite-difference Γ-point phonons with their ground state, 3 runs (36 atoms, 3×3×3 k-mesh, spin-polarised): 5.5 to 9.1 min each on 16 vCPUs, summing to 21 min.", "Together these used 6.9 vCPU-hours."]}}